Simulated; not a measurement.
{"formula": "KAgH2", "space_group": "I-42d", "property": "band gap", "method": {"name": "HSE06, without phonons or spin–orbit coupling, but for the values that name the coupling", "program": "dft", "known_error": "In our tests on 80 compounds of Cu or Ag, HSE06 missed the measured gap by 0.35 eV on average, and was usually too narrow."}, "notes": ["HSE06's band edges were sought on its k-mesh, at points where the ground state's bands lie at or near their edges, and where its own levels pointed to a narrower gap. So a place that symmetry doesn't fix is usually taken from those bands, and is only rough.", "Coordinates of k are in the reciprocal axes of the conventional cell."], "values": {"band_gap_eV": 3.19, "gap_type": "indirect", "valence_top_at": "Γ", "conduction_bottom_at": "near k = (0.36, 0.36, 0)", "least_direct_gap_eV": 3.91, "least_direct_gap_at": "near k = (0.2, 0.2, 0)", "band_gap_with_spin_orbit_eV": 3.16}, "structure": {"cell": {"a": 5.691, "c": 7.876}, "sites": [["K", "4a", 0, 0, 0], ["Ag", "4b", 0, 0, 0.5], ["H", "8d", 0.3844, 0.25, 0.125]], "relaxed_in": "r²SCAN", "starting_structure": "a calculated one from the Alexandria database"}, "ground_state": {"method": "r²SCAN", "program": "dft", "energy_above_hull_meV_per_atom": 38, "band_gap_eV": 2.65, "magnetic_order": "none"}, "notes_on_the_results": {"notes": ["The gap with spin–orbit coupling is HSE06's, less the 0.03 eV that the coupling takes from the gap in r²SCAN on this structure."]}, "run_times": {"this_property": ["HSE06 single point with band energies (8 atoms, 75 k-points, bands at 6 k-points): 11 s on 16 vCPUs (Intel Xeon).", "r²SCAN+SOC single point with band energies (8 atoms, 75 k-points, with a search for the band edges over many further k-points): 19 s on 16 vCPUs (Intel Xeon).", "Together these used 8.0 vCPU-minutes.", "Of these, the runs added for a study of the band edges with spin–orbit coupling (methods run: r²SCAN+SOC) used 5.1 vCPU-minutes.", "A calculation may also rest on runs that weren't added for it."]}}